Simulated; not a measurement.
{"formula": "GdRh2Si2", "space_group": "I4/mmm", "property": "relaxed structure and ground state", "method": {"name": "revPBE", "program": "dft", "in_general": "The crystal is relaxed with density functional theory in a plane-wave PAW code, using revPBE, a GGA functional, with spin. DFT starts from a learned potential's guess (PET-MAD or PET-OMat) where that lies near the starting structure, and from the starting structure too where the guess goes far. A few collinear magnetic orders are tried wherever a moment survives, and the relaxation keeps the starting symmetry unless such an order lowers it. All this is at 0 K, for perfectly ordered crystals, without zero-point energy, spin–orbit coupling, a Hubbard U or long-range dispersion forces."}, "structure": {"cell": {"a": 4.091, "c": 10.107}, "sites": [["Gd", "2a", 0, 0, 0], ["Rh", "4d", 0, 0.5, 0.25], ["Si", "4e", 0, 0, 0.377]], "relaxed_in": "revPBE", "starting_structure": "a calculated one from the Materials Project", "before_relaxation": {"space_group": "I4/mmm", "cell": {"a": 4.054, "c": 10.013}, "sites": [["Gd", "2a", 0, 0, 0], ["Rh", "4d", 0, 0.5, 0.25], ["Si", "4e", 0, 0, 0.3769]]}}, "values": {"volume_Å3_per_atom": 16.91, "density_g_per_cm3": 8.23, "formation_energy_eV_per_atom": -1.095, "band_gap_eV": 0.0, "magnetic_order": "antiferromagnetic", "net_spin_moment_μB_per_formula_unit": 0.0, "largest_atomic_spin_moment_μB": 7.02}, "notes_on_the_results": {"notes": ["Relaxed GdRh₂Si₂: space group I4/mmm, 5 atoms in the primitive cell, 16.91 Å³ per atom, 8.23 g/cm³", "Neighbours: Gd has 8 Si at 3.15 Å and 8 Rh at 3.25 Å. Rh has 4 Si at 2.41 Å, 4 Rh at 2.89 Å and 4 Gd at 3.25 Å. Si has 4 Rh at 2.41 Å, 1 Si at 2.49 Å and 4 Gd at 3.15 Å.", "Formation energy: −1.095 eV per atom, from ferromagnetic hcp Gd (space group P6_3/mmc), fcc Rh (space group Fm-3m) and Si (space group Fd-3m).", "Magnetism: antiferromagnetic, with no net moment. Spins are parallel out to 5.79 Å, and opposed in all of the Gd–Gd pairs at 5.82 Å and in none at 8.18 Å. The spins form alternating (001) layers, 5.1 Å apart. The moments within atomic spheres, whose radii are about 0.4 of each atom's shortest bond and so grow with it, are Gd ±7.02 μB.", "This is the lowest state found from four collinear starts. On the structure relaxed from parallel spins, rougher runs with fewer k-points give the states these energies in meV per Gd, by the share of Gd–Gd pairs that are opposed: this order (none at 4.09 Å, none at 5.79 Å and all at 5.82 Å), −21; all at 4.09 Å, none at 5.79 Å and half at 5.82 Å, −7.3; parallel, 0; half at 4.09 Å, all at 5.79 Å and half at 5.82 Å, +1.3. With the full k-points, and relaxed only where that promised a gain, this state lies 19.6 meV per Gd below parallel spins. Relaxing this order promised next to no gain, so its structure is the one to which the parallel start relaxed.", "Band gap (revPBE): none, so it is a metal. The density of states at the Fermi level, averaged over about 0.1 eV, is 0.35 per eV per atom."]}, "run_times": {"this_calculation": ["revPBE single point, 10 runs (spin-polarised): from 4 s (5 atoms, 128 k-points) to 24 s (10 atoms, 288 k-points, light settings) on 4 vCPUs (AMD EPYC), summing to 2.1 min.", "revPBE relaxation (5 atoms, 512 k-points, spin-polarised, 6 steps): 9 s on 4 vCPUs (AMD EPYC).", "revPBE single point with band energies (10 atoms, 576 k-points, bands at 148 k-points, spin-polarised): 18 s on 16 vCPUs (AMD EPYC).", "Together these used 14 vCPU-minutes."]}}